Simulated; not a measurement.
{"formula": "Cs2KAu3As2", "space_group": "R-3m", "property": "Bader charges", "method": {"name": "r²SCAN+rVV10, with Bader's analysis of the density", "program": "our DFT code", "known_error": "In our tests on over 100 crystals, our DFT code's and VASP's mean charges of an element differed by 0.01 e in the median, and by about 0.3 e at most, in perchlorates, where our DFT code's match a calculation with all the electrons."}, "notes": ["A Bader charge is not an oxidation state: in a salt it's usually smaller, and in an alloy it also counts how the atoms share the space.", "Our own script averages the atoms' charges, and gives any maximum of the density on a bond between two like atoms of a non-metal or metalloid to those atoms.", "The values leave out spin–orbit coupling.", "The remaining notes are on the crystal's structure and ground state.", "The gap in r²SCAN+rVV10 is typically 20 to 30% too narrow, by our tests."], "values": {"mean_charges_e": {"Cs": 0.72, "K": 0.84, "Au": -0.41, "As": -0.52}, "mean_basin_volumes_Å3": {"Cs": 36.0, "K": 26.2, "Au": 29.3, "As": 33.2}}, "structure": {"cell": {"a": 6.469, "c": 20.896}, "sites": [["Cs", "6c", 0, 0, 0.4129], ["K", "3a", 0, 0, 0], ["Au", "9d", 0.5, 0, 0.5], ["As", "6c", 0, 0, 0.2457]], "relaxed_in": "r²SCAN+rVV10", "starting_structure": "a calculated one, made by putting other elements into a structure from the Materials Project or the Crystallography Open Database and relaxing it with the learned potential PET-OMat"}, "ground_state": {"method": "r²SCAN+rVV10", "program": "our DFT code", "energy_above_hull_meV_per_atom": 61, "magnetic_order": "none"}, "run_times": {"this_property": ["Our DFT code, r²SCAN+rVV10 single point with Bader charges (8 atoms, 196 k-points): 24 s on 4 vCPUs (Intel Xeon)."]}}